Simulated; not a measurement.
{"formula": "La2SnTe4", "space_group": "C2/m", "property": "relaxed structure and formation energy", "method": {"name": "r²SCAN+rVV10", "program": "dft"}, "notes": ["A learned potential took the relaxation's first steps, and DFT finished it. No distortion of lower symmetry was looked for, except any that an order of spins or orbitals brings, so the crystal may be unstable against one.", "The values with spin–orbit coupling rest on a further run, with no atom moved. All the others leave it out.", "The hull is built from a list of measured and predicted phases of these elements, in the same method. Most of those were relaxed by a learned potential and then loosely by DFT, which in a few left the potential's cell as it was.", "A label such as Te1 counts that element's sites, in the structure's order.", "The formation energy is relative to double hcp La, grey Sn and trigonal Te.", "Our list of phases has no other structure of this formula, so none was compared.", "Without spin–orbit coupling, a narrow gap in r²SCAN+rVV10 of a compound of Sb, Te, Hg or Tl can be too wide as well as too narrow."], "structure": {"cell": {"a": 16.287, "b": 4.597, "c": 8.131, "beta": 117.43}, "sites": [["La", "4i", 0.2724, 0, 0.2823], ["Sn", "2a", 0, 0, 0], ["Te", "4i", 0.1181, 0, 0.4348], ["Te", "4i", 0.3646, 0, 0.0074]], "relaxed_in": "r²SCAN+rVV10", "before_relaxation": {"source": "a calculated one from the Alexandria database", "space_group": "C2/m", "cell": {"a": 16.552, "b": 4.617, "c": 8.188, "beta": 117.13}, "sites": [["La", "4i", 0.2727, 0, 0.2825], ["Sn", "2a", 0, 0, 0], ["Te", "4i", 0.1215, 0, 0.4348], ["Te", "4i", 0.3621, 0, 0.0029]]}}, "values": {"formation_energy_eV_per_atom": -1.301, "energy_above_hull_meV_per_atom": 126, "cohesive_energy_eV_per_atom": 4.44, "band_gap_eV": 0.9, "gap_is_direct": false, "least_direct_gap_eV": 1.23, "density_g_per_cm3": 5.57, "volume_Å3_per_atom": 38.59, "magnetic_order": "none", "formation_energy_with_spin_orbit_eV_per_atom": -1.293, "band_gap_with_spin_orbit_eV": 0.86, "least_direct_gap_with_spin_orbit_eV": 1.17, "dimensions_of_bonding": 3, "is_polar": false, "nearest_neighbours_Å": {"Sn–Te": 3.15, "La–Te": 3.16}, "neighbours": {"La": "6 Te at 3.16 to 3.31 Å [LaTe₆ octahedron, angles 83 to 103°]", "Sn": "6 Te (2 at 3.15 and 4 at 3.21 Å) [SnTe₆ octahedron]", "Te1": "1 Sn at 3.15 Å and 3 La (2 at 3.16 and 1 at 3.27 Å)", "Te2": "2 Sn at 3.21 Å and 3 La (1 at 3.22 and 2 at 3.31 Å)"}, "shortest_distances_of_other_pairs_Å": {"La–Sn": 3.95}, "lowest_mixture_of_other_formulas": [{"formula": "La2Te3", "space_group": "Pnma", "share_of_atoms": 0.714, "formation_energy_eV_per_atom": -1.885, "structure_is_by_analogy": true}, {"formula": "SnTe", "space_group": "Fm-3m", "share_of_atoms": 0.286, "formation_energy_eV_per_atom": -0.283, "structure_is_from": "the Materials Project"}], "energy_above_that_mixture_meV_per_atom": 126}, "notes_on_the_results": {"notes": ["Through its 6 Te, La shares a face with 1 Sn, edges with 6 La, and corners with 6 Sn. Through its 6 Te, Sn shares faces with 2 La, edges with 2 Sn, and corners with 12 La.", "No moments survive from a start with parallel spins.", "The band gap is indirect, from a point near k = (0, 0.31, 0) to the zone-boundary point k = (1, 0, −0.5). The least direct gap lies at the zone-boundary point k = (1, 0, −0.5). Here k is in the reciprocal axes of the conventional cell."], "on_the_method": {"known_error": "On compounds with a large volume per atom in our tests, it missed measured formation enthalpies by 0.06 eV per atom and volumes by 1.7% on average. Its competing phases and elements may have used any of our builds. Put on one zero, their energies agreed within 0.13 meV per atom in nine of ten, but about one magnetic run in fifty ended in another state."}}, "run_times": {"relaxation_and_ground_state": ["The learned potential PET-MAD, first guess at the structure, which DFT may not use (7 atoms): 9 s on 4 vCPUs (AMD EPYC).", "r²SCAN+rVV10 single point, 2 runs (7 atoms): 10 s (48 k-points) and 14 s (45 k-points, spin-polarised) on 4 vCPUs (AMD EPYC).", "r²SCAN+rVV10 relaxation (7 atoms, 45 k-points, 7 steps): 26 s on 4 vCPUs (AMD EPYC).", "r²SCAN+rVV10 relaxation (7 atoms, 144 k-points, 6 steps): 17 s on 16 vCPUs (AMD EPYC).", "r²SCAN+rVV10 single point with band energies (7 atoms, 96 k-points, bands at 158 k-points): 14 s on 16 vCPUs (AMD EPYC).", "r²SCAN+rVV10 single point with band energies (7 atoms, 96 k-points, bands at 37 k-points): 18 s on 4 vCPUs (AMD EPYC).", "r²SCAN+rVV10+SOC single point with band energies (7 atoms, 48 k-points, bands at 12 k-points): 12 s on 16 vCPUs (AMD EPYC).", "Together these used 17 vCPU-minutes."]}}